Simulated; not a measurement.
{"material": "amorphous Tm₂O₃ on monolayer WSe₂", "family": "amorphous insulators on monolayer channels", "design": {"channel": "WSe2", "host": "Tm", "guest": null, "share": 0.4, "nitrogen": 0}, "what": "one periodic stack of amorphous Tm₂O₃ and monolayer WSe₂, with two interfaces", "formula": "Tm46W12H8O73Se24", "method": "A stack is periodic, with one perfect trigonal prismatic sheet of 12 formula units between the two faces of a film of the insulator. The film was melted and quenched alone by the learned potential PET-MAD, with every mass set to 25 u, and four hydrogens on each face, which extra anions balance (two H₂O in an oxide). Restraints kept it within 21 Å, the anions apart, and each hydrogen on an anion near its face. That potential, with D3's dispersion, laid the sheet on the film and set the stack's height. Then r²SCAN+rVV10 relaxed its atoms for up to about eight steps at Γ, and r²SCAN at one other k-point lined up the sheet and the film's middle by the potentials at their atoms. The insulator's edges are medians over 6 cells of the glass alone, which PET-MAD quenched and r²SCAN relaxed. They are from PBE0 with 1/ε∞ of exact exchange, in one snapshot of PET-MAD's zero-point and 300 K vibrations. The sheet is cut from the 2H crystal, as r²SCAN+rVV10 relaxes that. Its edges are the free sheet's in HSE06, each moved as spin–orbit coupling moves r²SCAN's. The code is our DFT code, but for the crystal, the spin–orbit shifts and the glass's ε∞, which are VASP's.", "check_against_measurements": {"summary": "This method failed its check, against 20 barriers for holes by photoemission on MoS₂ and WS₂ of one or more layers. A change of insulator was 1.31 eV off (root mean square), where 0.5 was allowed and predicting no change gives 1.28. The values were 1.0 eV off, and the worst, one each of TiO₂ and ZnO, 2.5 eV. Three changes of channel on silica were 0.95 eV off, against 0.57. Six conduction edges by internal photoemission were from 0.4 eV too low to 1.4 eV too high. These figures are from before hydrogen was tethered to the anions in the melt. The channel's gap, which the barrier for electrons subtracts, is unchecked, as are the density, the permittivity and the bonds.", "properties": {}}, "known_limit": "Where our DFT code holds a lanthanide's 4f shell in the core, it uses pslibrary's PAW files with an added f projector. That projector was set by agreement with VASP, so a repeat in VASP isn't wholly independent.", "caveats": ["The barriers rest on the dipoles of the film's faces, which the potential and the assumed amount of hydrogen set, and the standard errors leave that out. The potential feels no long-range field, and nothing keeps a film unpolarised. So a stack's barriers are for the film's middle, between faces whose own can differ by 2 eV. An insulator that is grown on a sheet may meet it quite differently, and its screening of the sheet's gap isn't included.", "A stack has a gap if r²SCAN gives it over 0.3 eV at its one k-point. The others are averaged in, and the mean is unsound if they are the majority.", "The learned potential treated Tm as Lu. DFT has Tm with its 4f shell in the core, so the edges leave out any 4f levels.", "By our own rule, a cell is partly crystallised if its cations' strongest Bragg peak is over half a perfect crystal's. Glassy ones have 0.15 to 0.4 of it, and some lie between.", "The hybrid's gaps of these glasses can miss those of real films by about 2 eV either way. Silica's is 9.9 eV against a measured 8.9 (Afanas'ev and Stesmans, 2000).", "The quick quench leaves defects in some films, such as molecules of water, or silicon with under four anions."], "this_stack": {"electron_barrier_ev": 2.574, "hole_barrier_ev": 1.321, "r2scan_gap_at_one_k_point_ev": 2.059}, "mean_of_all_stacks": {"electron_barrier_ev": 2.587, "hole_barrier_ev": 1.307, "percent_with_a_gap": 100.0}, "partly_crystallised": false, "strongest_bragg_peak_of_the_cations": 0.416, "closest_pair_across_without_hydrogen": {"atoms": "Se–O", "angstrom": 2.73}, "hydrogens_on_no_anion": 0, "oxygens_with_two_or_more_hydrogens": 0, "quench_ps": 14.7, "structure_from_learned_potential": {"lattice_angstrom": [[11.424, 0.0, 0.0], [-5.712, 9.894, 0.0], [0.0, 0.0, 23.348]], "sites_fractional": [["W", 0.1723, 0.6508, 0.0547], ["Se", 0.8379, 0.3171, 0.9845], ["Se", 0.8385, 0.3159, 0.127], ["W", 0.3393, 0.9841, 0.0544], ["Se", 0.0044, 0.6502, 0.9853], ["Se", 0.0057, 0.6509, 0.1268], ["W", 0.1722, 0.1517, 0.054], ["Se", 0.8408, 0.82, 0.9838], ["Se", 0.8368, 0.8171, 0.1257], ["W", 0.3381, 0.482, 0.0533], ["Se", 0.0054, 0.1515, 0.9825], ["Se", 0.0064, 0.1505, 0.1253], ["W", 0.5034, 0.8171, 0.0525], ["Se", 0.1714, 0.4827, 0.9836], ["Se", 0.1732, 0.4838, 0.1254], ["W", 0.5037, 0.316, 0.0551], ["Se", 0.1709, 0.9829, 0.9833], ["Se", 0.1731, 0.9856, 0.1254], ["W", 0.6723, 0.65, 0.0534], ["Se", 0.3388, 0.3161, 0.9824], ["Se", 0.3378, 0.3175, 0.1259], ["W", 0.8396, 0.9856, 0.0544], ["Se", 0.5051, 0.6497, 0.9817], ["Se", 0.5052, 0.6506, 0.1216], ["W", 0.6704, 0.1506, 0.0555], ["Se", 0.3362, 0.8166, 0.9822], ["Se", 0.3393, 0.8171, 0.1255], ["W", 0.8376, 0.4833, 0.0561], ["Se", 0.5057, 0.1507, 0.9835], ["Se", 0.504, 0.1502, 0.1268], ["W", 0.0051, 0.8175, 0.0556], ["Se", 0.671, 0.4804, 0.9844], ["Se", 0.6702, 0.4849, 0.1265], ["W", 0.0052, 0.3164, 0.0547], ["Se", 0.6727, 0.9861, 0.9829], ["Se", 0.6692, 0.9806, 0.1246], ["O", 0.5081, 0.6643, 0.243], ["Tm", 0.685, 0.7248, 0.7495], ["O", 0.5355, 0.4214, 0.4754], ["O", 0.7282, 0.9399, 0.5702], ["O", 0.6068, 0.654, 0.4021], ["O", 0.4905, 0.6791, 0.7018], ["O", 0.7354, 0.5405, 0.2869], ["O", 0.0338, 0.5125, 0.8847], ["O", 0.8493, 0.0287, 0.2367], ["O", 0.4498, 0.795, 0.5723], ["Tm", 0.2363, 0.9919, 0.333], ["Tm", 0.5559, 0.0454, 0.3577], ["Tm", 0.9787, 0.8595, 0.8558], ["O", 0.9531, 0.5729, 0.6216], ["Tm", 0.4086, 0.5378, 0.4342], ["O", 0.2624, 0.0538, 0.4255], ["O", 0.7547, 0.8056, 0.3063], ["O", 0.5413, 0.8439, 0.3379], ["O", 0.0699, 0.5941, 0.496], ["Tm", 0.9298, 0.5647, 0.8341], ["O", 0.8143, 0.5389, 0.3965], ["O", 0.0865, 0.6315, 0.3474], ["O", 0.3511, 0.0705, 0.6187], ["Tm", 0.164, 0.2995, 0.5193], ["Tm", 0.4665, 0.4353, 0.5652], ["O", 0.1514, 0.1308, 0.3352], ["O", 0.6373, 0.6457, 0.5459], ["Tm", 0.5698, 0.1847, 0.6247], ["Tm", 0.2679, 0.647, 0.5276], ["O", 0.0071, 0.0773, 0.61], ["Tm", 0.6538, 0.3169, 0.4954], ["O", 0.8432, 0.8767, 0.8032], ["O", 0.2454, 0.4707, 0.7465], ["Tm", 0.5548, 0.3083, 0.7701], ["O", 0.7442, 0.1911, 0.5799], ["Tm", 0.8502, 0.1916, 0.2821], ["O", 0.8192, 0.6491, 0.8732], ["O", 0.7574, 0.868, 0.6765], ["O", 0.0142, 0.8666, 0.3616], ["O", 0.3452, 0.5042, 0.5219], ["O", 0.5674, 0.2258, 0.4137], ["O", 0.5659, 0.5431, 0.6446], ["Tm", 0.7288, 0.6277, 0.467], ["O", 0.7807, 0.2608, 0.3516], ["Tm", 0.6412, 0.8838, 0.2546], ["O", 0.639, 0.0654, 0.2708], ["O", 0.4625, 0.1528, 0.3044], ["Tm", 0.9579, 0.9754, 0.292], ["O", 0.9863, 0.1291, 0.4809], ["Tm", 0.1783, 0.3341, 0.3459], ["O", 0.9429, 0.308, 0.6627], ["O", 0.5577, 0.9961, 0.6555], ["Tm", 0.2932, 0.0304, 0.5237], ["O", 0.8448, 0.6806, 0.7036], ["O", 0.1223, 0.0493, 0.8274], ["O", 0.2833, 0.3695, 0.6345], ["O", 0.4522, 0.1076, 0.7974], ["Tm", 0.5894, 0.7482, 0.6166], ["Tm", 0.7582, 0.5778, 0.6141], ["O", 0.6605, 0.0069, 0.4395], ["O", 0.4876, 0.3928, 0.3492], ["O", 0.068, 0.3238, 0.2663], ["Tm", 0.3079, 0.7061, 0.3569], ["O", 0.0761, 0.9234, 0.5065], ["O", 0.2393, 0.8272, 0.5543], ["Tm", 0.2282, 0.1617, 0.6426], ["Tm", 0.331, 0.8705, 0.64], ["O", 0.3494, 0.8833, 0.7354], ["Tm", 0.0263, 0.727, 0.5442], ["O", 0.1392, 0.8745, 0.677], ["Tm", 0.9783, 0.4999, 0.4196], ["O", 0.2532, 0.3234, 0.4326], ["Tm", 0.1294, 0.4507, 0.8281], ["O", 0.9782, 0.2579, 0.8094], ["O", 0.0742, 0.8699, 0.2599], ["O", 0.7502, 0.3549, 0.8196], ["O", 0.8966, 0.7852, 0.5897], ["O", 0.8383, 0.8488, 0.4537], ["O", 0.658, 0.2515, 0.7108], ["O", 0.2172, 0.6562, 0.6699], ["O", 0.3748, 0.2419, 0.7168], ["O", 0.5606, 0.8445, 0.7896], ["Tm", 0.8659, 0.1881, 0.4266], ["Tm", 0.8594, 0.299, 0.7459], ["Tm", 0.8077, 0.0831, 0.643], ["O", 0.0162, 0.5097, 0.7631], ["Tm", 0.1512, 0.4458, 0.6597], ["Tm", 0.9537, 0.8883, 0.669], ["Tm", 0.9324, 0.6746, 0.3227], ["O", 0.3439, 0.6834, 0.4427], ["O", 0.5094, 0.1133, 0.5253], ["Tm", 0.4151, 0.4556, 0.7113], ["O", 0.0456, 0.3622, 0.3971], ["Tm", 0.5939, 0.9846, 0.5281], ["O", 0.2884, 0.2175, 0.5445], ["Tm", 0.562, 0.0243, 0.7483], ["Tm", 0.9022, 0.9446, 0.5383], ["O", 0.8444, 0.3291, 0.4787], ["Tm", 0.0543, 0.0106, 0.4267], ["Tm", 0.7071, 0.8667, 0.391], ["O", 0.5724, 0.5081, 0.7722], ["O", 0.785, 0.0899, 0.736], ["O", 0.316, 0.6452, 0.8418], ["Tm", 0.9151, 0.4031, 0.5666], ["Tm", 0.3504, 0.6986, 0.7511], ["Tm", 0.9705, 0.0828, 0.7805], ["O", 0.3471, 0.9042, 0.3558], ["O", 0.8205, 0.5441, 0.5227], ["O", 0.8798, 0.0676, 0.3547], ["Tm", 0.4011, 0.2628, 0.4177], ["O", 0.0924, 0.0718, 0.7154], ["O", 0.6156, 0.3676, 0.5847], ["O", 0.3431, 0.5347, 0.3445], ["Tm", 0.6619, 0.3641, 0.3405], ["Tm", 0.0362, 0.6708, 0.7045], ["O", 0.11, 0.4305, 0.5673], ["O", 0.0586, 0.7726, 0.8006], ["Tm", 0.2431, 0.0113, 0.7633], ["Tm", 0.5802, 0.5895, 0.312], ["H", 0.1064, 0.3392, 0.2285], ["H", 0.485, 0.1305, 0.2676], ["H", 0.4191, 0.6103, 0.2273], ["H", 0.0954, 0.8676, 0.22], ["H", 0.5555, 0.8387, 0.8306], ["H", 0.7383, 0.3057, 0.8547], ["H", 0.3063, 0.6977, 0.8716], ["H", 0.7375, 0.6064, 0.8952]]}, "structure_after_r2scan": {"lattice_angstrom": [[11.424, 0.0, 0.0], [-5.712, 9.894, 0.0], [0.0, 0.0, 23.348]], "sites_fractional": [["W", 0.1785, 0.6425, 0.0491], ["Se", 0.8453, 0.3094, 0.9786], ["Se", 0.846, 0.3095, 0.1221], ["W", 0.3465, 0.976, 0.0496], ["Se", 0.0115, 0.6452, 0.9793], ["Se", 0.0127, 0.6424, 0.1219], ["W", 0.1785, 0.1436, 0.0495], ["Se", 0.8469, 0.8132, 0.98], ["Se", 0.8433, 0.8089, 0.1222], ["W", 0.3462, 0.475, 0.0486], ["Se", 0.0116, 0.143, 0.9779], ["Se", 0.0136, 0.1439, 0.122], ["W", 0.5115, 0.8077, 0.0482], ["Se", 0.1789, 0.475, 0.978], ["Se", 0.1808, 0.4769, 0.1207], ["W", 0.5117, 0.3081, 0.05], ["Se", 0.1782, 0.9756, 0.9785], ["Se", 0.1813, 0.9786, 0.1213], ["W", 0.6791, 0.6416, 0.0487], ["Se", 0.3456, 0.3078, 0.9774], ["Se", 0.3453, 0.3098, 0.1213], ["W", 0.8465, 0.9784, 0.051], ["Se", 0.5127, 0.6415, 0.9762], ["Se", 0.5127, 0.6409, 0.1184], ["W", 0.6783, 0.143, 0.0507], ["Se", 0.3447, 0.8094, 0.9775], ["Se", 0.3463, 0.8084, 0.1208], ["W", 0.8452, 0.476, 0.0501], ["Se", 0.5132, 0.1427, 0.9782], ["Se", 0.5115, 0.1422, 0.122], ["W", 0.0123, 0.8106, 0.0514], ["Se", 0.6776, 0.473, 0.9783], ["Se", 0.6781, 0.4761, 0.1216], ["W", 0.0124, 0.3093, 0.0498], ["Se", 0.6801, 0.9778, 0.9785], ["Se", 0.6758, 0.9732, 0.1211], ["O", 0.5006, 0.6763, 0.2387], ["Tm", 0.6855, 0.7264, 0.75], ["O", 0.5334, 0.428, 0.477], ["O", 0.7264, 0.9444, 0.5728], ["O", 0.6058, 0.6567, 0.4015], ["O", 0.4905, 0.6832, 0.7046], ["O", 0.7227, 0.5423, 0.2868], ["O", 0.0353, 0.507, 0.8889], ["O", 0.8518, 0.0407, 0.2361], ["O", 0.4474, 0.7992, 0.5746], ["Tm", 0.233, 0.9936, 0.3334], ["Tm", 0.5572, 0.0547, 0.3605], ["Tm", 0.9735, 0.8581, 0.8597], ["O", 0.9528, 0.5751, 0.622], ["Tm", 0.4077, 0.5402, 0.4358], ["O", 0.2565, 0.0545, 0.4258], ["O", 0.7511, 0.8099, 0.3049], ["O", 0.5383, 0.8485, 0.3381], ["O", 0.0693, 0.5937, 0.4939], ["Tm", 0.9373, 0.5686, 0.8375], ["O", 0.8091, 0.5424, 0.3963], ["O", 0.0825, 0.6421, 0.3476], ["O", 0.3484, 0.0677, 0.6202], ["Tm", 0.1635, 0.2994, 0.525], ["Tm", 0.4672, 0.4395, 0.5676], ["O", 0.1515, 0.1346, 0.3338], ["O", 0.6402, 0.6508, 0.5484], ["Tm", 0.5663, 0.1886, 0.6282], ["Tm", 0.2652, 0.6475, 0.5289], ["O", 0.0101, 0.0818, 0.6122], ["Tm", 0.6514, 0.3188, 0.4965], ["O", 0.8414, 0.8752, 0.8053], ["O", 0.2447, 0.4698, 0.7493], ["Tm", 0.5511, 0.3067, 0.7748], ["O", 0.7401, 0.1943, 0.5815], ["Tm", 0.8572, 0.2025, 0.289], ["O", 0.8083, 0.6419, 0.872], ["O", 0.7591, 0.8712, 0.6785], ["O", 0.0082, 0.8717, 0.3613], ["O", 0.3441, 0.5065, 0.5239], ["O", 0.5589, 0.2297, 0.4154], ["O", 0.5679, 0.5492, 0.6477], ["Tm", 0.7266, 0.6305, 0.4678], ["O", 0.7697, 0.2648, 0.3545], ["Tm", 0.6416, 0.894, 0.2555], ["O", 0.6437, 0.0758, 0.2729], ["O", 0.461, 0.1585, 0.304], ["Tm", 0.9567, 0.9804, 0.2911], ["O", 0.9855, 0.1336, 0.4837], ["Tm", 0.1847, 0.3399, 0.3436], ["O", 0.9386, 0.3094, 0.666], ["O", 0.559, 0.9995, 0.6583], ["Tm", 0.2905, 0.0302, 0.5249], ["O", 0.8449, 0.6815, 0.7058], ["O", 0.1158, 0.0477, 0.8325], ["O", 0.2832, 0.371, 0.6352], ["O", 0.4458, 0.105, 0.801], ["Tm", 0.5881, 0.7526, 0.6186], ["Tm", 0.7583, 0.5823, 0.6152], ["O", 0.6605, 0.0132, 0.44], ["O", 0.4727, 0.3953, 0.351], ["O", 0.0725, 0.3251, 0.2625], ["Tm", 0.3067, 0.7139, 0.3591], ["O", 0.0732, 0.9244, 0.5067], ["O", 0.2352, 0.8267, 0.5563], ["Tm", 0.2313, 0.1628, 0.6456], ["Tm", 0.3322, 0.8701, 0.6415], ["O", 0.3486, 0.8828, 0.7378], ["Tm", 0.024, 0.7272, 0.5425], ["O", 0.1391, 0.8731, 0.6824], ["Tm", 0.9715, 0.4995, 0.417], ["O", 0.2423, 0.3277, 0.4342], ["Tm", 0.1344, 0.4462, 0.8308], ["O", 0.9743, 0.2568, 0.814], ["O", 0.0711, 0.8712, 0.2593], ["O", 0.7528, 0.3611, 0.8233], ["O", 0.9012, 0.7895, 0.5916], ["O", 0.8339, 0.8529, 0.4553], ["O", 0.6556, 0.2497, 0.7159], ["O", 0.2165, 0.6556, 0.6722], ["O", 0.3858, 0.2504, 0.7152], ["O", 0.559, 0.8447, 0.7937], ["Tm", 0.8672, 0.1901, 0.429], ["Tm", 0.8572, 0.3002, 0.7499], ["Tm", 0.8031, 0.0858, 0.6457], ["O", 0.0209, 0.5122, 0.7671], ["Tm", 0.1478, 0.4447, 0.6619], ["Tm", 0.9562, 0.8917, 0.6711], ["Tm", 0.9216, 0.679, 0.3233], ["O", 0.3455, 0.6881, 0.4443], ["O", 0.5069, 0.1157, 0.5272], ["Tm", 0.4166, 0.4581, 0.7131], ["O", 0.031, 0.3577, 0.3845], ["Tm", 0.5927, 0.9887, 0.5294], ["O", 0.2932, 0.2206, 0.5448], ["Tm", 0.5598, 0.0235, 0.7515], ["Tm", 0.9, 0.9464, 0.5405], ["O", 0.8444, 0.3318, 0.4788], ["Tm", 0.0496, 0.0135, 0.4274], ["Tm", 0.705, 0.8705, 0.3912], ["O", 0.5699, 0.5099, 0.7777], ["O", 0.7846, 0.0912, 0.7395], ["O", 0.3153, 0.6475, 0.8459], ["Tm", 0.9122, 0.4044, 0.5672], ["Tm", 0.3482, 0.6985, 0.7542], ["Tm", 0.9681, 0.0825, 0.7828], ["O", 0.348, 0.9126, 0.359], ["O", 0.8186, 0.5448, 0.5231], ["O", 0.8771, 0.068, 0.356], ["Tm", 0.3925, 0.265, 0.421], ["O", 0.0973, 0.0727, 0.7196], ["O", 0.6151, 0.3711, 0.5865], ["O", 0.3457, 0.5455, 0.3437], ["Tm", 0.6504, 0.3671, 0.3408], ["Tm", 0.0342, 0.6673, 0.7044], ["O", 0.1084, 0.4344, 0.5697], ["O", 0.0665, 0.7798, 0.8058], ["Tm", 0.2337, 0.9964, 0.7678], ["Tm", 0.5671, 0.5949, 0.3117], ["H", 0.0953, 0.3074, 0.2251], ["H", 0.4898, 0.1333, 0.2693], ["H", 0.4043, 0.6257, 0.2336], ["H", 0.0933, 0.8638, 0.2201], ["H", 0.5508, 0.8355, 0.8347], ["H", 0.7463, 0.3123, 0.8582], ["H", 0.2987, 0.6992, 0.874], ["H", 0.7139, 0.5973, 0.8612]]}, "definitions": "The barrier for holes is the channel's valence edge less the insulator's, and that for electrons is the insulator's conduction edge less the channel's. By our own rule, the glass's valence edge passes over one filled level for every 20 anions, which in oxides usually puts it 0.2 to 0.7 eV under the highest, and with nitrogen can put it further. Its conduction edge passes over up to as many empty levels that are spread over fewer than ten atoms.", "run_times": ["r²SCAN and HSE06 on the channel in our DFT code, 2 runs (3 to 12 atoms): 24 to 45 s each on 16 vCPUs (AMD EPYC, Intel Xeon).", "melt, quench and vibrations of the glass with PET-MAD, 6 runs (100 atoms): 1,040 to 2,305 s each on 4 vCPUs (AMD EPYC, Intel Xeon).", "r²SCAN relaxation of the glass in our DFT code, 6 runs (100 atoms): 101 to 878 s each on 16 vCPUs (AMD EPYC, Intel Xeon).", "levels of the glass in our DFT code, once with HSE06 and twice with dielectric-dependent PBE0, 6 runs (100 atoms): 205 to 472 s each on 16 vCPUs (AMD EPYC, Intel Xeon).", "melt and quench of the film with PET-MAD, 16 runs (127 atoms): 1,389 to 2,762 s each on 4 vCPUs (AMD EPYC).", "relaxation of the sheet on the film with PET-MAD and D3, 16 runs (163 atoms): 374 to 580 s each on 4 vCPUs (AMD EPYC, Intel Xeon).", "r²SCAN+rVV10 relaxation of the stack in our DFT code, 16 runs (163 atoms): 100 to 180 s each on 16 vCPUs (AMD EPYC)."]}